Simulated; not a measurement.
{"formula": "CsFeAlF6", "space_group": "Pnma", "property": "Bader charges", "method": {"name": "r²SCAN+U (U = 2.5 eV on Fe), with Bader's analysis of the density", "program": "our DFT code", "known_error": "In our tests on over 100 crystals, our DFT code's and VASP's mean charges of an element differed by 0.01 e in the median, and by about 0.3 e at most, in perchlorates, where our DFT code's match a calculation with all the electrons."}, "notes": ["Sites are numbered by element in the order of the structure's list, and are given only where an element's atoms differ by 0.05 e or more.", "A Bader charge is not an oxidation state: in a salt it's usually smaller, and in an alloy it also counts how the atoms share the space.", "Our own script averages the atoms' charges, and gives any maximum of the density on a bond between two like atoms of a non-metal or metalloid to those atoms.", "The remaining notes are on the crystal's structure and ground state.", "In our tests on five chlorides and bromides, the gap in r²SCAN with a U was up to 1.5 eV too narrow. We have tested no fluoride, whose gap may be several eV too narrow.", "r²SCAN+U can choose the wrong magnetic order, or give one to a crystal that really has none."], "values": {"mean_charges_e": {"Cs": 0.94, "Fe": 1.61, "Al": 2.64, "F": -0.87}, "charges_of_unlike_sites_e": {"F1": -0.9, "F2": -0.81, "F3": -0.87, "F4": -0.87}, "mean_basin_volumes_Å3": {"Cs": 35.0, "Fe": 9.6, "Al": 3.0, "F": 14.0}}, "structure": {"cell": {"a": 7.21, "b": 7.147, "c": 10.196}, "sites": [["Cs", "4c", 0.0168, 0.25, 0.367], ["Fe", "4c", 0.2288, 0.25, 0.7402], ["Al", "4a", 0, 0, 0], ["F", "4c", 0.0278, 0.25, 0.0348], ["F", "4c", 0.4701, 0.25, 0.8351], ["F", "8d", 0.1455, 0.0202, 0.8581], ["F", "8d", 0.2013, 0.5451, 0.0992]], "relaxed_in": "r²SCAN+U (U = 2.5 eV on Fe)", "starting_structure": "a guess, made by putting other elements into another crystal's structure, and relaxing or resizing it with learned potentials"}, "ground_state": {"method": "r²SCAN+U", "program": "our DFT code", "energy_above_hull_meV_per_atom": 0, "magnetic_order": "antiferromagnetic"}, "run_times": {"this_property": ["Our DFT code, r²SCAN+U single point with Bader charges (36 atoms, 90 k-points, spin-polarised): 2.1 min on 16 vCPUs (Intel Xeon)."]}}